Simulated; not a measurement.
{"formula": "Mn", "space_group": "Im-3m", "property": "optical response and colour of a metal", "method": {"name": "r²SCAN", "program": "dft", "known_error": "In our tests on 21 metals, its reflectance near 633 nm missed the measured one by 4 percentage points in the median, but by 19 to 28 in copper, TiN and AuAl₂, and in an earlier test by 38 in VN."}, "notes": ["The spectrum is that of independent particles, without local fields or spin–orbit coupling. The free electrons' damping isn't calculated, but taken as 0.1 eV. The transitions between bands are smeared by 0.1 eV, and their lifetimes, which would smooth peaks and dips, are left out.", "A reflectance is a flat surface's at normal incidence, and the colour is that of its mirror reflection in daylight. They and ε are means over polarisations. The film is free-standing and has that mean ε, and the sunlight is AM1.5G. The sphere is far smaller than the wavelength, and a value for a range is a mean over photon energy. The dip is the lowest clear local minimum from 390 to 750 nm, and its place is only rough.", "These are the figures of the magnetic order that is given, and can change much with that order. The plasma energy and colour can be far off if the moments are false.", "The lowest plasmon is taken as the first energy at which ε₁ rises through zero with an ε₂ under 2, or under 5 if that zero is sharp. The strongest peak of energy loss can lie far higher.", "The remaining notes are on the crystal's structure and ground state.", "r²SCAN can give a metal moments that are too large, or that the real one lacks, and can choose the wrong order.", "r²SCAN's large moments on Mn made several metals' volumes over 5% too large in our tests."], "values": {"unscreened_plasma_energy_of_free_electrons_eV": 5.94, "lowest_plasmon_eV": 6.32, "interband_onset_eV": null, "reflectance_percent": {"450 nm": 30, "550 nm": 36, "633 nm": 33, "650 nm": 31}, "permittivity_at_633_nm": {"ε1": 3.5, "ε2": 8.0}, "dip_in_reflectance": {"wavelength_nm": 400, "reflectance_percent": 29}, "interband_ε2": {"0.5 eV": 9.1, "0.75 eV": 4.6, "1 eV": 2.8, "1.25 eV": 4.3, "1.5 eV": 5.1, "2 eV": 8.0, "3 eV": 6.6, "5 eV": 10}, "colour_CIELAB": {"L*": 66, "a*": -4, "b*": 6, "C*": 7}, "sunlight_absorbed_by_an_opaque_piece_percent": 47, "daylight_through_a_10_nm_film_percent": 44, "absorption_of_a_small_sphere_in_water_um2_per_um3": {"400 to 700 nm": 18, "700 to 1350 nm": 14}, "mean_interband_ε2_from_800_to_2500_nm": 4.6}, "structure": {"cell": {"a": 3.102}, "sites": [["Mn", "2a", 0, 0, 0]], "relaxed_in": "r²SCAN", "starting_structure": "a calculated one from the Open Quantum Materials Database"}, "ground_state": {"method": "r²SCAN", "program": "dft", "energy_above_hull_meV_per_atom": 0, "magnetic_order": "antiferromagnetic"}, "notes_on_the_results": {"notes": ["The mean ε₁ first rises through zero at 1.70 eV, but with an ε₂ of 6.2 that is too damped to count as a plasmon. The lowest zero that is sharp, or has little loss, is the plasmon at 6.32 eV.", "Up to 8 eV, the mean ε₂ of the transitions between bands has local peaks of 9.1 at 2.2 eV, 22 at 4.0 eV and 6.7 at 7.1 eV. It is already over 1 at 0.3 eV, the lowest energy that is looked at, so no onset is given. A clear window, in which it stays under 1 just above the plasmon, is looked for only where the plasmon lies under 5 eV.", "Between 0.5 and 5 eV, a small sphere of it in water absorbs with its most prominent peak at 1.55 eV, where its cross-section for each volume is 27 μm² per μm³ and ε is −2.9 + 6.1i. By 5 eV that cross-section has risen further, to 50. The sphere's plasmon needs ε₁ near −3.5 and a small ε₂.", "The remaining notes are on the crystal's structure and ground state.", "The crystal's relaxation began in space group P6_3/mmc with 4 atoms in the primitive cell, and didn't keep that symmetry, though it ended within 0.03 Å of some that it had lacked."]}, "run_times": {"this_property": ["r²SCAN single point with independent-particle optics (2 atoms, 6,776 k-points, 20 empty bands, spin-polarised): 49 min on 4 vCPUs (AMD EPYC)."]}}